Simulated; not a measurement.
{"formula": "RaMn(PO4)2", "space_group": "C2/m", "property": "orbital make-up of the electronic states", "method": {"name": "r²SCAN+U (U = 1.7 eV on Mn), with Löwdin's projections of the states", "program": "our DFT code", "known_error": "In our tests on eleven compounds of Cr to Ni, VASP's U, which acts on other orbitals than our DFT code's, gave the d states 1 to 9 points more of the valence edge, in one made the lowest empty state another band's, and moved the d states' centre up by up to 0.4 eV and the anion's p down by up to 0.6 in the five where those were compared, while another choice of orbitals often changes a share by 10 to 60% of itself."}, "notes": ["Our DFT code projects the states on free atoms' orbitals, made orthogonal by Löwdin's method, and our own script averages over energy, so counts and shares are approximate.", "A shell's centre is the mean energy of the middle 80% of its filled states, over all its element's atoms, and its marks are the means around their 10% and 90% points. Its count includes its share of the bonds, so a formally empty shell has one too.", "What a shell has below the lowest energy that is counted, as in the 2s bands of N, O and F, is left out, so its count can be short.", "Energies are from the valence-band top, and states are counted down to −12 eV. A shell may have gaps between its marks, so its centre is a mean and needn't be a level. Weight in a distant band can pull a mark far out, and the centre too.", "The U lowers the filled states of the shell that it acts on and raises the empty ones, so these figures depend on its size.", "The shares of the highest filled and the lowest empty state are means over any states that are degenerate with them. Those within 0.3 eV can differ, since a flatter band nearby can outweigh that state.", "The rest of the states lies in shells that aren't named, such as most elements' outer s, or in no orbital, as between the atoms. Most metals' empty p shells aren't projected on, so their neighbours' counts and shares take in part of that weight.", "The empty d shell of Ra is projected on for the shares, and not for the counts.", "The d shell of Ra is wide enough to take in part of the neighbours' states, so its weight in the filled states can be too high.", "The values leave out spin–orbit coupling.", "The remaining notes are on the crystal's structure and ground state.", "Nearly all the compounds of Ra from which the hull is built are copies of like elements' compounds, so a missing competing phase is likelier than usual.", "In our tests on oxides, the gap in r²SCAN with a U missed measured ones by 0.5 eV on average, and was about as often too wide as too narrow.", "r²SCAN+U can choose the wrong magnetic order, or give one to a crystal that really has none."], "values": {"filled_shells": {"Mn 3d": {"electrons_per_atom": 4.7, "centre_eV": -4.2, "lower_mark_eV": -6.7, "upper_mark_eV": -1.3}, "P 3p": {"electrons_per_atom": 1.0, "centre_eV": -4.96, "lower_mark_eV": -6.7, "upper_mark_eV": -2.3}, "O 2p": {"electrons_per_atom": 5.0, "centre_eV": -2.78, "lower_mark_eV": -6.7, "upper_mark_eV": -0.5}}, "shares_within_0.3_eV_of_the_valence_band_top_percent": {"O 2p": 94, "Mn 3d": 4, "the rest": 1}, "shares_within_0.3_eV_of_the_conduction_band_bottom_percent": {"Mn 3d": 54, "O 2p": 34, "P 3p": 2, "the rest": 9}, "shares_of_the_highest_filled_state_percent": {"O 2p": 98, "Mn 3d": 1, "the rest": 1}, "shares_of_the_lowest_empty_state_percent": {"Mn 3d": 55, "O 2p": 34, "P 3p": 2, "Ra 6d": 1, "the rest": 9}}, "structure": {"cell": {"a": 8.04, "b": 5.138, "c": 7.878, "beta": 95.29}, "sites": [["Ra", "2a", 0, 0, 0], ["Mn", "2c", 0, 0, 0.5], ["P", "4i", 0.3705, 0, 0.6902], ["O", "4i", 0.2301, 0, 0.5466], ["O", "4i", 0.3201, 0, 0.8711], ["O", "8j", 0.0178, 0.2553, 0.3278]], "relaxed_in": "r²SCAN+U (U = 1.7 eV on Mn)", "starting_structure": "a guess, made by putting other elements into another crystal's structure, with its cell estimated from like compounds, by learned potentials and a fit to DFT's volumes"}, "ground_state": {"method": "r²SCAN+U", "program": "our DFT code", "energy_above_hull_meV_per_atom": 0, "magnetic_order": "antiferromagnetic"}, "run_times": {"this_property": ["Our DFT code, r²SCAN+U single point with density of states, 2 runs (24 atoms, 96 k-points, 588-point k-mesh for the density of states, spin-polarised): 2.5 to 3.2 min each on 16 vCPUs (Intel Xeon).", "Of these, the runs added for the analysis of the shells (methods run: r²SCAN+U) used 40 vCPU-minutes.", "Of these, the runs added for the analysis of the band edges (methods run: r²SCAN+U) used 51 vCPU-minutes.", "A calculation may also rest on runs that weren't added for it."]}}